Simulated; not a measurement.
{"formula": "AgIn5", "space_group": "P4/mmm", "property": "relaxed structure and formation energy", "method": {"name": "r²SCAN", "program": "dft", "known_error": "On alloys and other crystals with few anions or none in our tests, it missed measured formation enthalpies by 0.05 eV per atom and volumes by 1.5% on average. Its competing phases and elements may have used any of our builds. Put on one zero, their energies agreed within 0.13 meV per atom in nine of ten, but about one magnetic run in fifty ended in another state."}, "notes": ["A learned potential took the relaxation's first steps, and DFT finished it. No distortion of lower symmetry was looked for, except any that an order of spins or orbitals brings, so the crystal may be unstable against one.", "The hull is built from a list of measured and predicted phases of these elements, in the same method. Most of those were relaxed by a learned potential and then loosely by DFT, which in a few left the potential's cell as it was.", "In our tests the cohesive energies of 22 transition metals missed by 0.4 eV per atom on average, and a compound carries its elements' errors in proportion.", "The states at the Fermi level are averaged over about 0.1 eV.", "A label such as In1 counts that element's sites, in the structure's order.", "The formation energy is relative to fcc Ag and tetragonal In.", "Our list of phases has no other structure of this formula, so none was compared."], "structure": {"cell": {"a": 3.277, "c": 13.568}, "sites": [["Ag", "1a", 0, 0, 0], ["In", "1d", 0.5, 0.5, 0.5], ["In", "2g", 0, 0, 0.3215], ["In", "2h", 0.5, 0.5, 0.142]], "relaxed_in": "r²SCAN", "before_relaxation": {"source": "a calculated one from the Alexandria database", "space_group": "P4/mmm", "cell": {"a": 3.266, "c": 14.146}, "sites": [["Ag", "1a", 0, 0, 0], ["In", "1d", 0.5, 0.5, 0.5], ["In", "2g", 0, 0, 0.3195], ["In", "2h", 0.5, 0.5, 0.1404]]}}, "values": {"formation_energy_eV_per_atom": 0.004, "energy_above_hull_meV_per_atom": 47, "cohesive_energy_eV_per_atom": 2.47, "band_gap_eV": 0.0, "states_at_fermi_level_per_eV_per_atom": 0.46, "unenhanced_sommerfeld_coefficient_mJ_per_K2_per_mol_of_atoms": 1.07, "density_g_per_cm3": 7.77, "volume_Å3_per_atom": 24.28, "magnetic_order": "none", "dimensions_of_bonding": 3, "is_polar": false, "nearest_neighbours_Å": {"Ag–In": 3.01, "In–In": 3.28}, "neighbours": {"Ag": "8 In at 3.01 Å and 4 Ag at 3.28 Å [cuboctahedron]", "In1": "12 In (4 at 3.28 and 8 at 3.35 Å) [cuboctahedron]", "In2": "12 In (4 at 3.28, 4 at 3.35 and 4 at 3.36 Å) [cuboctahedron]", "In3": "4 Ag at 3.01 Å and 8 In (4 at 3.28 and 4 at 3.36 Å)"}, "lowest_mixture_of_other_formulas": [{"formula": "AgIn2", "space_group": "Fm-3m", "share_of_atoms": 0.5, "formation_energy_eV_per_atom": -0.066, "structure_is_by_analogy": true}, {"formula": "In", "space_group": "Cmce", "share_of_atoms": 0.5, "formation_energy_eV_per_atom": -0.019, "lies_below_the_elements_reference": true, "structure_is_by_analogy": true}], "energy_above_that_mixture_meV_per_atom": 47}, "notes_on_the_results": {"notes": ["The AgIn₂ in the mixture lies 19 meV per atom below a measured form, which is in space group I4/mcm (COD 1509415).", "The relaxed crystal is itself among the listed phases, one from Alexandria.", "No moments survive from a start with parallel spins."]}, "run_times": {"relaxation_and_ground_state": ["The learned potential PET-MAD, first guess at the structure, which DFT may not use (6 atoms): 13 s on 4 vCPUs (Intel Xeon).", "r²SCAN single point, 3 runs (6 atoms): from 7 s (64 k-points, spin-polarised) to 14 s (256 k-points, spin-polarised, light settings) on 4 vCPUs, summing to 30 s.", "r²SCAN relaxation, 2 runs (6 atoms): 17 s (256 k-points, 5 steps) and 1.8 min (676 k-points, 16 steps) on 4 vCPUs (Intel Xeon Platinum 8259CL).", "r²SCAN single point with band energies (6 atoms, 288 k-points, bands at 169 k-points): 13 s on 16 vCPUs (AMD EPYC).", "Together these used 14 vCPU-minutes."]}}